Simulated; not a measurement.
{"formula": "Cu3Au", "space_group": "Pm-3m", "property": "dilute substitutional solute", "of": {"solute": "Ta"}, "method": {"name": "r²SCAN supercell, relaxed in a fixed cell and corrected for its strain", "program": "dft", "known_error": "In pure non-magnetic metals, plain r²SCAN missed 22 measured heats of solution by 0.13 eV on average and up to 0.5, 32 changes of volume by 0.6 Å³ and up to 3.8, with transition metals' the worst, and 18 bindings with a vacancy by 0.07 eV and up to 0.2, and all three heats at saturation were 0.3 to 0.7 eV too high; no compound was checked."}, "notes": ["One atom of Ta took the place of one of Au or Cu in a supercell of 64 atoms that repeats every 10.6 Å, and the atoms were relaxed in the fixed cell. Each of two unlike sites was calculated.", "The values leave out spin–orbit coupling."], "values": {"replaces": "Au", "heat_of_solution_from_its_element_eV": 1.26, "chemical_potential_of_the_replaced_atom_for_that_heat_from_its_element_eV": -0.17, "heat_of_solution_at_saturation_eV": 1.44, "change_of_volume_Å3_per_solute_atom": 1.3}, "structure": {"cell": {"a": 3.734}, "sites": [["Cu", "3c", 0, 0.5, 0.5], ["Au", "1a", 0, 0, 0]], "relaxed_in": "r²SCAN", "starting_structure": "a measured one from the Crystallography Open Database"}, "ground_state": {"method": "r²SCAN", "program": "dft", "energy_above_hull_meV_per_atom": 0, "magnetic_order": "none"}, "notes_on_the_results": {"notes": ["Its heat of solution on Au is 1.26 eV, counted from bcc Ta (space group Im-3m). That is for the growth of the host that favours the solute most, with a chemical potential, counted from the element at 0 K, of −0.17 eV for Au, in equilibrium with elemental Cu. The heat would be 1.32 eV on Cu, in the growth that favours each. So those differences needn't be site preferences. The Ta prefers the site of Au to that of Cu by 0.09 eV where the host is grown poorest in Au, and the site of Cu to that of Au by 0.02 eV where it is poorest in Cu. At saturation the heat on Au is 1.44 eV, with chemical potentials, counted from the elements at 0 K, of −0.18 eV for Ta and −0.17 eV for Au, in equilibrium with elemental Cu and solid Ta₃Au₂ (structure by analogy). That heat depends on how stable solid Ta₃Au₂ really is, for which only a predicted structure was used. The higher the heat at saturation, the less dissolves.", "With the Ta on Au, relaxing moves the nearest atoms: 12 Cu by 0.02 Å inwards. The Ta stays on the site, and as nearest neighbours has 12 Cu at 2.62 Å. By the cell's stress and the host's bulk modulus, each atom of Ta would swell the crystal by 1.3 Å³, or 10% of a mean atom's volume. The Ta has next to no moment.", "On Cu the Ta would change the volume by +8.1 Å³, and has 8 Cu at 2.67 Å and 4 Au at 2.69 Å.", "No site between the atoms was calculated. Each cell was relaxed again after the Ta had been pushed 0.3 Å off its place, so that no symmetry could hold it. That gained no more than 0.02 eV. A lower form may still have been missed. Zero-point motion and the entropy of vibrations are left out."]}, "run_times": {"this_property": ["Choice of a supercell: 2 s on 16 vCPUs (Intel Xeon).", "r²SCAN single point, 3 runs (4 atoms, 3,456 k-points): 9 s each on 4 vCPUs (AMD EPYC), summing to 27 s.", "r²SCAN single point, 4 runs (64 atoms): from 32 s (3×3×3 k-mesh, spin-polarised) to 99 s (6×6×6 k-mesh) on 16 vCPUs (AMD EPYC), summing to 4.2 min.", "r²SCAN relaxation in a fixed cell, 6 runs (64 atoms, 3×3×3 k-mesh): from 18 s (2 steps) to 3.0 min (4 steps) on 16 vCPUs (AMD EPYC), summing to 7.5 min.", "Together these used 3.2 vCPU-hours.", "Its runs, timed or not, include those on the perfect crystal, but not any shared ones behind its elements' energies and its competing phases."]}}